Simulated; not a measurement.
{"formula": "Ta2Pd9Cu", "space_group": "P4/mmm", "property": "electric field gradients and quadrupole couplings", "method": {"name": "r²SCAN", "program": "our DFT code", "known_error": "In our tests on 74 crystals, 83 quadrupole couplings of various elements lay typically 10% from the measured ones, and within 25% four times in five, though small ones can be far off."}, "notes": ["The gradients are for atoms at rest. Vzz is the tensor's principal value of largest size. A coupling is the size of eQVzz/h, for the isotope's tabulated quadrupole moment Q (Stone, IAEA, INDC(NDS)-0833, 2021). A site's number counts its element's sites in the structure's order.", "Spin–orbit coupling is left out, which can move the gradients at and beside Ta. In our tests it moved some heavy elements' by next to nothing, and Bi's in Bi₂Se₃ by over half."], "caution": "Some of these results are doubtful; see the notes after them.", "structure": {"cell": {"a": 3.915, "c": 11.672}, "sites": [["Ta", "2g", 0, 0, 0.322], ["Pd", "1c", 0.5, 0.5, 0], ["Pd", "2e", 0, 0.5, 0.5], ["Pd", "2h", 0.5, 0.5, 0.3352], ["Pd", "4i", 0, 0.5, 0.1681], ["Cu", "1a", 0, 0, 0]], "relaxed_in": "r²SCAN", "starting_structure": "a calculated one from the Alexandria database"}, "values": {"sites": {"Ta": {"Vzz_1e21_V_per_m2": -1.31, "asymmetry": 0.0, "isotope": "181Ta", "quadrupole_coupling_size_MHz": 100, "highest_NQR_line_MHz": 21.5}, "Pd1": {"Vzz_1e21_V_per_m2": -3.36, "asymmetry": 0.0, "isotope": "105Pd", "quadrupole_coupling_size_MHz": 53.6, "highest_NQR_line_MHz": 16.1}, "Pd2": {"Vzz_1e21_V_per_m2": -6.96, "asymmetry": 0.18, "isotope": "105Pd", "quadrupole_coupling_size_MHz": 111, "highest_NQR_line_MHz": 33.1}, "Pd3": {"Vzz_1e21_V_per_m2": -8.92, "asymmetry": 0.0, "isotope": "105Pd", "quadrupole_coupling_size_MHz": 142, "highest_NQR_line_MHz": 42.7}, "Pd4": {"Vzz_1e21_V_per_m2": -7.74, "asymmetry": 0.35, "isotope": "105Pd", "quadrupole_coupling_size_MHz": 124, "highest_NQR_line_MHz": 36.2}, "Cu": {"Vzz_1e21_V_per_m2": 0.61, "asymmetry": 0.0, "Vzz_axis": "along c", "isotope": "63Cu", "quadrupole_coupling_size_MHz": 3.24, "highest_NQR_line_MHz": 1.62}}}, "ground_state": {"method": "r²SCAN", "program": "our DFT code", "energy_above_hull_meV_per_atom": 1, "magnetic_order": "none"}, "notes_on_the_results": {"notes": ["At Cu, a coarser mesh of k-points changes the gradient by 11%.", "By Löwdin's projections, Cu's d orbitals hold 9.80 electrons, and dxy + dx²−y² − (dxz + dyz)/2 − dz² is −0.01, with z along the axis of Vzz. These counts move charge from anions to cations, so they compare only between sites with like neighbours, and to about 0.03 electron. A positive imbalance makes Vzz more positive, but uneven p orbitals, which aren't counted, often outweigh it.", "The gradient at Pd1, Pd2, Pd3 and Pd4 is what is left of large parts that cancel. In our repeats of gradients over 0.3 × 10²¹ V/m² that passed our other checks, our DFT code's and VASP's sizes differed by over a quarter at 3 of 36 sites of Pd and 12 of 55 of Pt.", "At Ta, Pd1, Pd2, Pd3 and Pd4, a coarser mesh of k-points may change the gradient by up to a quarter, or by 0.04 × 10²¹ V/m² where it is small."]}, "run_times": {"this_property": ["Our DFT code, r²SCAN single point with electric field gradients (12 atoms, 1,024 k-points): 14 s on 16 vCPUs (AMD EPYC).", "Our DFT code, r²SCAN single point with electric field gradients (12 atoms, 486 k-points): 26 s on 4 vCPUs (AMD EPYC).", "Our DFT code, r²SCAN single point (12 atoms, 486 k-points): 38 s on 4 vCPUs (AMD EPYC).", "Together these used 8.0 vCPU-minutes."]}}